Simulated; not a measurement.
{"formula": "Co7Ni2Ir", "space_group": "C2/m", "property": "plasma frequency and Fermi velocity", "method": {"name": "r²SCAN", "program": "The DFT code and BoltzTraP2 26.3.1", "known_error": "In our tests on 28 metals, its plasma frequencies missed the measured ones by 13% in the median and were mostly too high, most of all in the magnets Fe and FeSn, at 1.7 and 2.6 times the measured."}, "notes": ["BoltzTraP2 interpolated the bands from 11080 irreducible k-points. The sums over the Fermi surface are at 300 K, without spin–orbit coupling. The plasma frequency is Drude's, unscreened. All electrons are taken to have one mean free path λ, which isn't calculated. Correlations that make electrons heavier are left out.", "These are the figures of the magnetic order that is given, and can change much with that order.", "The remaining notes are on the crystal's structure and ground state.", "r²SCAN puts the magnetic metals Cr, Fe and Co too low in energy beside many of their compounds, so one that has been made can seem unstable, most of all where that element is among its competing phases.", "r²SCAN can give a metal moments that are too large, or that the real one lacks, and can choose the wrong order."], "values": {"plasma_frequency_eV": 5.46, "rms_fermi_velocity_1e5_m_per_s": 3.63, "resistivity_times_mean_free_path_1e-16_ohm_m2": 7.87, "lowest_plasma_frequency_eV": 5.07, "highest_plasma_frequency_eV": 6.15, "resistivity_times_mean_free_path_along_best_axis_1e-16_ohm_m2": 5.7, "resistivity_times_mean_free_path_along_worst_axis_1e-16_ohm_m2": 9.99, "spin_polarisation_of_current_percent": 47}, "structure": {"cell": {"a": 13.172, "b": 2.559, "c": 6.884, "beta": 105.13}, "sites": [["Co", "2a", 0, 0, 0], ["Co", "4i", 0.2017, 0, 0.6002], ["Co", "4i", 0.3964, 0, 0.7084], ["Co", "4i", 0.398, 0, 0.189], ["Ni", "4i", 0.2024, 0, 0.1012], ["Ir", "2c", 0, 0, 0.5]], "relaxed_in": "r²SCAN", "starting_structure": "a calculated one from the Alexandria database"}, "ground_state": {"method": "r²SCAN", "program": "dft", "energy_above_hull_meV_per_atom": 58, "magnetic_order": "ferromagnetic"}, "notes_on_the_results": {"notes": ["The plasma frequency is 6.15 eV along b, 5.10 normal to the ab plane and 5.07 along a, with a root mean square of 5.46.", "The resistivity times λ is 5.70 × 10⁻¹⁶ Ω m² along b, 9.48 at 2° from c and 9.99 at 2° from the normal to the bc plane, with a harmonic mean of 7.87.", "The mean plasma frequency is 4.68 eV for the majority spin and 2.82 eV for the minority spin, which add in squares. In these sums the two spins have 0.17 and 0.81 states per eV and atom, with root-mean-square velocities of 7.54 and 2.05 × 10⁵ m/s. With one relaxation time, the current's spin polarisation is 47%, in favour of the majority spin."]}, "run_times": {"this_property": ["r²SCAN single point with band energies, 52 runs (10 atoms, 784 k-points, spin-polarised): from 28 s (bands at 369 k-points) to 3.2 min (bands at 370 k-points) on 16 vCPUs, summing to 45 min.", "BoltzTraP2, band interpolation and Boltzmann transport, 3 runs (10 atoms): from 36 s (25 bands, 514 irreducible k-points) to 50 s (25 bands, 1,352 irreducible k-points) on 4 vCPUs (Intel Xeon), summing to 2.2 min.", "BoltzTraP2, band interpolation and Boltzmann transport, 2 runs (10 atoms, 25 bands): 92 s (3,988 irreducible k-points) and 5.9 min (11,080 irreducible k-points) on 32 vCPUs (Intel Xeon).", "Together these used 16 vCPU-hours."]}}